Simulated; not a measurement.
{"formula": "KPb2NpBr8", "space_group": "P2/m", "property": "Bader charges", "method": {"name": "r²SCAN+U (U = 1 eV on Np), with Bader's analysis of the density", "program": "our DFT code", "known_error": "In our tests on over 100 crystals, our DFT code's and VASP's mean charges of an element differed by 0.01 e in the median, and by about 0.3 e at most, in perchlorates, where our DFT code's match a calculation with all the electrons."}, "notes": ["Sites are numbered by element in the order of the structure's list, and are given only where an element's atoms differ by 0.05 e or more.", "A Bader charge is not an oxidation state: in a salt it's usually smaller, and in an alloy it also counts how the atoms share the space.", "Our own script averages the atoms' charges, and gives any maximum of the density on a bond between two like atoms of a non-metal or metalloid to those atoms.", "The values leave out spin–orbit coupling.", "The remaining notes are on the crystal's structure and ground state.", "The ground state's moments on neptunium are the spins alone, without the orbital moments that spin–orbit coupling brings. The real moments on neptunium, and their order, may be quite different, or they may vanish.", "With spin–orbit coupling a gap in r²SCAN+U is usually too narrow, so it needn't be nearer the real one than the gap without.", "r²SCAN+U can choose the wrong magnetic order, or give one to a crystal that really has none."], "caution": "The crystal's structure or ground state is in some doubt; see the notes after the results.", "structure": {"cell": {"a": 6.942, "b": 9.184, "c": 7.168, "beta": 90.69}, "sites": [["K", "1a", 0, 0, 0], ["Pb", "2l", 0.5, 0.2456, 0.5], ["Np", "1b", 0, 0.5, 0], ["Br", "2m", 0.2643, 0, 0.6332], ["Br", "2n", 0.2418, 0.5, 0.6663], ["Br", "4o", 0.2501, 0.2741, 0.1497]], "relaxed_in": "r²SCAN+U (U = 1 eV on Np)", "starting_structure": "a calculated one from the Alexandria database"}, "values": {"mean_charges_e": {"K": 0.85, "Pb": 1.24, "Np": 2.01, "Br": -0.67}, "charges_of_unlike_sites_e": {"Br1": -0.63, "Br2": -0.67, "Br3": -0.69}, "mean_basin_volumes_Å3": {"K": 21.9, "Pb": 26.4, "Np": 22.4, "Br": 43.1}}, "ground_state": {"method": "r²SCAN+U", "program": "our DFT code", "energy_above_hull_meV_per_atom": 42, "magnetic_order": "ferromagnetic", "kind_of_order_is_decided_in_this_method": false}, "notes_on_the_results": {"notes": ["The basins leave out 3% of the cell, where the density is under 0.001 electrons per bohr³.", "The remaining notes are on the crystal's structure and ground state.", "The magnetic order is undecided, since the lowest states are too close to rank with confidence.", "The gap depends on the order: in r²SCAN+U and on the same k-points, another state, with opposed spins and no net moment, has a gap that is 0.09 eV wider."]}, "run_times": {"this_property": ["Our DFT code, r²SCAN+U single point with Bader charges (12 atoms, 96 k-points, spin-polarised): 41 s on 16 vCPUs (Intel Xeon)."]}}